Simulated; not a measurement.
{"material": "amorphous Nb₅₈Zr₁₈Te₂₄ oxide", "nominal_atomic_percent": {"Nb": 17.63, "O": 69.6, "Te": 7.29, "Zr": 5.47}, "how_its_cells_were_made": "The learned potential PET-MAD-S 1.6 cooled 6 melts of about 102 atoms (starting temperature 3300 to 3600 K) at 73 to 80 K/ps, with its pressure corrected to DFT's, to 45% of their starting temperature, and then to 300 K in a few ps. VASP, in r²SCAN+rVV10 without spin, then relaxed each glass's atoms and volume at 0 K. Springs kept the hot anions from pairing. So fast a quench leaves more disorder than a real glass has, and the composition may really crystallise or unmix.", "cell": "Number 3 of 6. One cell's values scatter about the glass's.", "atoms_in_the_cell": {"Nb": 18, "O": 71, "Te": 7, "Zr": 6}, "structure": {"method": "A learned potential's quench, last relaxed in r²SCAN+rVV10 by our DFT code.", "cubic_cell_side_angstrom": 11.399, "positions_angstrom": {"Nb": [[0.15, 11.04, 2.71], [9.71, 4.45, 0.82], [7.91, 4.16, 6.68], [7.77, 8.63, 8.3], [1.68, 7.85, 7.85], [7.98, 6.84, 11.25], [3.39, 1.01, 4.45], [3.64, 7.2, 4.78], [1.64, 3.98, 5.47], [4.13, 2.92, 1.55], [0.57, 1.85, 11.16], [11.2, 10.42, 9.18], [11.26, 2.21, 7.55], [1.7, 9.71, 5.14], [6.19, 7.84, 3.35], [9.91, 9.55, 5.99], [4.99, 5.92, 7.87], [1.55, 8.19, 10.98]], "O": [[5.16, 8.55, 4.76], [9.74, 9.71, 8.15], [6.83, 9.99, 9.02], [8.14, 8.8, 6.51], [3.43, 8.08, 10.63], [4.82, 6.34, 6.07], [3.83, 4.7, 0.84], [2.03, 2.52, 7.39], [2.41, 5.72, 5.25], [0.66, 0.43, 1.08], [10.49, 9.58, 2.34], [4.85, 1.86, 0.37], [6.59, 11.13, 6.19], [4.68, 10.37, 10.96], [9.01, 3.44, 5.13], [9.9, 8.2, 4.83], [6.61, 4.93, 7.9], [7.63, 6.66, 3.31], [2.77, 8.43, 6.25], [5.61, 8.83, 1.8], [6.82, 4.64, 5.25], [10.38, 2.75, 0.28], [8.61, 3.96, 2.18], [2.27, 8.37, 3.87], [5.56, 3.3, 2.75], [2.03, 11.06, 3.56], [1.67, 9.43, 8.9], [4.58, 6.6, 3.26], [7.73, 1.57, 4.0], [0.15, 6.87, 7.2], [10.66, 0.43, 10.14], [6.97, 11.15, 2.05], [3.03, 2.86, 4.97], [0.59, 2.69, 9.4], [1.3, 6.91, 9.51], [9.1, 5.75, 6.96], [4.21, 10.46, 8.25], [3.59, 7.39, 8.25], [0.51, 4.37, 7.17], [8.78, 5.05, 10.7], [0.74, 4.21, 3.91], [9.42, 6.48, 1.18], [7.6, 9.16, 3.63], [0.21, 2.33, 5.64], [9.91, 1.04, 6.97], [2.18, 0.31, 10.24], [11.27, 9.16, 10.59], [2.6, 11.22, 5.94], [0.16, 4.77, 1.3], [11.04, 6.71, 3.24], [6.12, 7.64, 8.14], [4.43, 1.35, 6.6], [7.19, 2.36, 6.91], [8.68, 7.48, 9.58], [8.96, 10.94, 5.05], [0.47, 9.25, 6.66], [4.8, 5.61, 9.9], [6.27, 7.92, 10.75], [9.73, 3.49, 7.9], [6.58, 5.73, 0.64], [2.05, 2.69, 0.37], [10.53, 1.09, 3.18], [3.66, 4.53, 7.59], [1.24, 7.1, 0.99], [11.35, 10.45, 4.71], [0.78, 0.35, 8.0], [4.98, 0.29, 4.04], [3.83, 2.06, 9.12], [3.11, 1.79, 2.71], [2.11, 9.7, 0.75], [8.17, 8.5, 1.04]], "Te": [[6.05, 0.91, 7.48], [10.57, 5.42, 8.11], [1.08, 5.82, 2.56], [2.71, 3.54, 8.94], [4.75, 6.3, 0.25], [6.77, 9.91, 0.67], [3.2, 11.2, 0.41]], "Zr": [[7.32, 3.53, 3.65], [7.01, 11.07, 4.16], [2.87, 0.49, 8.05], [9.36, 7.87, 2.83], [4.8, 8.9, 9.33], [9.69, 1.54, 4.98]]}}, "density": {"method": "The volume that VASP's r²SCAN+rVV10 gave after the learned potential's quench.", "known_error": "It was 4% from the measured density (root mean square) in 45 oxide glasses and dense films.", "g_per_cm3": 4.76}, "thermal_conductivity": {"method": "Calculated by the harmonic theory of Allen and Feldman, in r²SCAN+rVV10 without spin, by our plane-wave PAW DFT code. That relaxed the cell's atoms again at its volume, to 0.003 eV/Å, and found its force constants by perturbation theory, at 500 eV and Γ. They were interpolated to 4×4×4 wavevectors, with the long-ranged forces of the Born charges. A mode's diffusivity sums its couplings to the others by the heat flux, and we gave that sum's delta function a Gaussian's standard deviation of 1 meV, which is four spacings of the lower half of the modes. The modes have Bose–Einstein statistics, and the structure is frozen at every temperature. Anharmonicity, the long free paths of sound waves, any electrons' heat and a film's interfaces are left out.", "known_error": "It usually reads low, and it failed its check on films. For about 55 bulk oxide glasses at room temperature, it gave a median 0.8 of the measured value, and 0.65 to 1.1 for eight in ten. About a quarter of those were measured as diffusivities, which we multiplied by our own heat capacities. For 19 oxide and nitride films the median was 0.8 too, but that range was 0.5 to 1.6, and it predicted the changes between one laboratory's films no better than assuming none. In–Zn and In–Ga–Zn oxides read 0.45 to 0.75, and no oxide of Hf or Zr could be checked. Other temperatures are nearly unchecked, and the cold values can be much lower still, as Si₃N₄'s was at 100 K.", "at_300_k_w_per_m_k": 0.726, "along_x_y_and_z_at_300_k_w_per_m_k": [0.754, 0.721, 0.703], "by_temperature_w_per_m_k": {"100 K": 0.377, "150 K": 0.512, "200 K": 0.607, "250 K": 0.676, "300 K": 0.726, "400 K": 0.79, "500 K": 0.827, "600 K": 0.85}}, "dielectric_response": {"method": "Perturbation theory in r²SCAN+rVV10 by our DFT code, on a shifted 2×2×2 mesh, with the ions' part from the harmonic modes at Γ. One soft mode can dominate that part in a cell.", "known_error": "These weren't themselves checked against measurements. In 356 oxide cells both constants were a median 2% above those of a method in VASP, whose static constant erred by about 25% against measured oxides. That one was 1.6 to 1.8 times too high for five of nine films with much La or Zr, and only 0.4 to 0.6 of the four highest measured constants, those of Nb₂O₅, SrTa₂O₆, LaLuO₃ and a bismuth borate.", "electronic_dielectric_constant": 4.54, "static_dielectric_constant": 22.9, "mean_born_charges_e": {"Nb": 6.05, "O": -2.44, "Te": 4.5, "Zr": 5.48}}, "run_times": ["r²SCAN+rVV10 relaxation, perturbation theory with a field and Allen–Feldman sums in our DFT code (102 atoms): 621 s on 16 vCPUs (AMD EPYC)."]}